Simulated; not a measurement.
{"formula": "TiCo2Cu", "space_group": "Fm-3m", "property": "orbital make-up of the electronic states", "method": {"name": "r²SCAN, with Löwdin's projections of the states", "program": "our DFT code", "known_error": "In our tests on 61 crystals, our DFT code and VASP agreed within 0.05 eV on a centre and 1 point on a share nine times in ten, but another choice of orbitals often changes a share by 10 to 60% of itself, and typically moves a centre by 0.1 eV, or by 0.3 for an early metal's d and 0.7 for a metal's p."}, "notes": ["Our DFT code projects the states on free atoms' orbitals, made orthogonal by Löwdin's method, and our own script averages over energy, so counts and shares are approximate.", "A shell's centre is the mean energy of the middle 80% of its filled states, over all its element's atoms, and its marks are the means around their 10% and 90% points. Its count includes its share of the bonds, so a formally empty shell has one too.", "Energies are from the Fermi level, and states are counted down to −12 eV, or −17 for Ti 3d. A shell may have gaps between its marks, so its centre is a mean and needn't be a level. Weight in a distant band can pull a mark far out, and the centre too.", "Densities of states are of both spins, and are converged to about 5%, except beside narrow peaks and in dips. Those at the Fermi level are averaged over about 0.1 eV, so beside a steep edge they take in its tail.", "The rest of the states lies in shells that aren't named, such as most elements' outer s, or in no orbital, as between the atoms. Most metals' empty p shells aren't projected on, so their neighbours' counts and shares take in part of that weight.", "The remaining notes are on the crystal's structure and ground state.", "r²SCAN puts the magnetic metals Cr, Fe and Co too low in energy beside many of their compounds, so one that has been made can seem unstable, most of all where that element is among its competing phases.", "r²SCAN can give a metal moments that are too large, or that the real one lacks, and can choose the wrong order."], "caution": "The crystal's structure or ground state is in some doubt; see the notes after the results.", "values": {"filled_shells": {"Ti 3d": {"electrons_per_atom": 3.0, "centre_eV": -1.86, "lower_mark_eV": -4.3, "upper_mark_eV": -0.3}, "Co 3d": {"electrons_per_atom": 7.8, "centre_eV": -1.89, "lower_mark_eV": -3.8, "upper_mark_eV": -0.5}, "Cu 3d": {"electrons_per_atom": 9.7, "centre_eV": -2.99, "lower_mark_eV": -4.0, "upper_mark_eV": -1.2}}, "states_at_the_fermi_level_per_eV_per_atom": 0.57, "mean_states_per_eV_per_atom_in_ranges_from_the_fermi_level": {"−1.5 to 0 eV": 1.56, "−0.3 to 0 eV": 0.97, "0 to 0.3 eV": 0.49, "0 to 1.5 eV": 0.42}, "shares_at_the_fermi_level_percent": {"Co 3d": 43, "Ti 3d": 25, "Cu 3d": 8, "the rest": 23}, "states_at_the_fermi_level_per_eV_per_atom_of_its_element": {"Ti 3d": 0.58, "Co 3d": 0.5, "Cu 3d": 0.19}}, "structure": {"cell": {"a": 5.791}, "sites": [["Ti", "4a", 0, 0, 0], ["Co", "8c", 0.25, 0.25, 0.25], ["Cu", "4b", 0.5, 0.5, 0.5]], "relaxed_in": "r²SCAN", "starting_structure": "a calculated one from the Alexandria database"}, "ground_state": {"method": "r²SCAN", "program": "our DFT code", "energy_above_hull_meV_per_atom": 118, "magnetic_order": "antiferromagnetic"}, "notes_on_the_results": {"notes": ["Within 1.5 eV of the Fermi level the density of states, per eV and atom and averaged over about 0.1 eV, is highest (2.43) at −0.85 eV. It stays above half of that from −1.18 to −0.23 eV. Within 1.5 eV of the Fermi level it is lowest (0.31) at +0.85 eV.", "The remaining notes are on the crystal's structure and ground state.", "Another structure of this formula, one from Alexandria in space group P4/mmm, lies 33 meV per atom below the crystal.", "In its magnetic order, a distortion strains the crystal by up to 2.9%, which is averaged out in the structure that is given."]}, "run_times": {"this_property": ["Our DFT code, r²SCAN single point with density of states (8 atoms, 567 k-points, 3,072-point k-mesh for the density of states, spin-polarised): 46 s on 16 vCPUs (Intel Xeon)."]}}